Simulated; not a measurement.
{"formula": "CuFeS2", "space_group": "I-42d", "property": "sound speeds, the Debye temperature, and rough estimates of the thermal conductivity", "method": {"name": "Christoffel's equation for sound, starting from the crystal as relaxed in RPBE", "program": "dft", "run_in": "RPBE", "by_quantity": ["Debye temperature, longitudinal speed of sound, transverse speed of sound: RPBE, from the elastic constants"], "in_general": "The elastic constants, from strained cells in the ground state's own method, give the speeds and the Debye temperature. Cahill's model gives the conductivity of a glass, and Slack's formula a rough one for the crystal, with no scattering calculated and the anharmonicity guessed from Poisson's ratio. In our test on 51 measured crystals, with r²SCAN's elastic constants, Slack's was typically off by a factor of 2.6, either way. The ground state's own program gives the stresses. Our own scripts fit the elastic constants to them, and apply the published formulas.", "caveats": ["The ground state's runs didn't search the filling of the open d or f shell, so a state of lower energy, perhaps with a gap, may have been missed."]}, "values": {"longitudinal_sound_speed_of_a_polycrystal_in_km/s": 4.92, "shear_sound_speed_of_a_polycrystal_in_km/s": 2.41, "Debye_mean_of_the_sound_speeds_in_km/s": 2.69, "highest_sound_speed_in_any_direction_in_km/s": 5.13, "lowest_sound_speed_in_any_direction_in_km/s": 2.0, "acoustic_impedance_of_a_polycrystal_in_MRayl": 20.0, "Debye_temperature_from_the_elastic_constants_in_K": 302, "least_lattice_thermal_conductivity_at_300_K_by_Cahill's_model_in_W/(m_K)": 0.71, "lattice_thermal_conductivity_at_300_K_by_Slack's_formula_in_W/(m_K)": 2.0}, "structure": {"cell": {"a": 5.338, "c": 10.537}, "sites": [["Cu", "4a", 0, 0, 0], ["Fe", "4b", 0, 0, 0.5], ["S", "8d", 0.2599, 0.25, 0.125]], "relaxed_in": "RPBE", "starting_structure": "a measured one from the Crystallography Open Database"}, "notes_on_the_results": {"notes": ["Sound, from the elastic constants by the DFT code's RPBE: in a polycrystal 4.92 km/s lengthwise and 2.41 in shear, from a bulk modulus of 66.8 GPa, a shear modulus of 23.6 GPa and a density of 4.06 g/cm³. Its acoustic impedance is 20.0 MRayl.", "The three waves' speeds in km/s are 4.70, 2.73 and 2.71 along a; 4.62, 2.71 and 2.71 along c. Over all directions they range from 2.00 to 5.13.", "Debye temperature: 302 K, from a mean speed of 2.69 km/s, which is over the single crystal's directions and weights the slowest waves most.", "Cahill's model gives 0.71 W/(m K) at 300 K for the conductivity that its lattice would have as a glass, which is roughly the least that it could have.", "Slack's formula gives 2 W/(m K) at 300 K, for 8 atoms in the primitive cell and a Grüneisen parameter of 2.07, which is only guessed from Poisson's ratio, 0.34. No scattering of phonons was calculated."]}, "run_times": {"this_calculation": ["RPBE relaxation in a fixed cell for the elastic constants, 5 runs (8 atoms, 13×13×13 k-mesh, spin-polarised): from 49 s (1 step) to 17 min (5 steps) on 16 vCPUs, summing to 46 min."]}}